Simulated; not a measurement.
{"formula": "ScAg8In2", "space_group": "C2/m", "property": "optical response and colour of a metal", "method": {"name": "r²SCAN", "program": "dft", "known_error": "In our tests on 21 metals, its reflectance near 633 nm missed the measured one by 4 percentage points in the median, but by 19 to 28 in copper, TiN and AuAl₂, and in an earlier test by 38 in VN."}, "notes": ["The spectrum is that of independent particles, without local fields or spin–orbit coupling. The free electrons' damping isn't calculated, but taken as 0.1 eV. The transitions between bands are smeared by 0.1 eV, and their lifetimes, which would smooth peaks and dips, are left out.", "A reflectance is a flat surface's at normal incidence, and the colour is that of its mirror reflection in daylight. They and ε are means over polarisations. The film is free-standing and has that mean ε, and the sunlight is AM1.5G. The sphere is far smaller than the wavelength, and a value for a range is a mean over photon energy.", "r²SCAN puts the filled d bands of Ag too high, so any transitions from them begin too low, in a true metal by some tenths of an eV.", "The lowest plasmon is taken as the first energy at which ε₁ rises through zero with an ε₂ under 2, or under 5 if that zero is sharp. The strongest peak of energy loss can lie far higher. Over 8 eV ε₁ often grazes zero, so the plasmon can be many eV wide, and another zero could have counted. Its energy hasn't been tested against measurement."], "structure": {"cell": {"a": 15.004, "b": 4.202, "c": 6.69, "beta": 106.09}, "sites": [["Sc", "2a", 0, 0, 0], ["Ag", "4i", 0.0897, 0, 0.4592], ["Ag", "4i", 0.1794, 0, 0.9111], ["Ag", "4i", 0.3658, 0, 0.8138], ["Ag", "4i", 0.4559, 0, 0.2705], ["In", "4i", 0.2732, 0, 0.3484]], "relaxed_in": "r²SCAN", "starting_structure": "a calculated one from the Alexandria database"}, "values": {"unscreened_plasma_energy_of_free_electrons_eV": 4.6, "least_unscreened_plasma_energy_over_polarisations_eV": 3.96, "polarisation_of_plasmon_and_onset": "in the direction in which the crystal conducts best", "lowest_plasmon_eV": 9.1, "interband_onset_eV": null, "reflectance_percent": {"450 nm": 69, "550 nm": 70, "633 nm": 70, "650 nm": 70}, "permittivity_at_633_nm": {"ε1": -15, "ε2": 23}, "interband_ε2": {"0.5 eV": 93, "0.75 eV": 70, "1 eV": 52, "1.25 eV": 38, "1.5 eV": 32, "2 eV": 22, "3 eV": 8.4, "5 eV": 4.0}, "plasmonic_quality_−ε1/ε2_at_633_nm": 0.64, "colour_CIELAB": {"L*": 87, "a*": 0, "b*": 0, "C*": 0}, "sunlight_absorbed_by_an_opaque_piece_percent": 28, "daylight_through_a_10_nm_film_percent": 20, "width_of_hyperbolic_range_eV": 0.0, "absorption_of_a_small_sphere_in_water_um2_per_um3": {"400 to 700 nm": 14, "700 to 1350 nm": 3.5}, "mean_interband_ε2_from_800_to_2500_nm": 54}, "ground_state": {"method": "r²SCAN", "program": "dft", "energy_above_hull_meV_per_atom": 64, "magnetic_order": "none"}, "notes_on_the_results": {"notes": ["The free electrons' plasma energy is 4.60 eV (5.1 along b, 4.7 at 47° from c and 4.0 at 31° from a). The plasmon is given for light polarised in the direction in which the crystal conducts best. With the transitions between bands, the lowest plasmon lies at 9.10 eV, where that polarisation's ε₁ rises through zero and ε₂, with the free electrons' part, is 1.6.", "For light polarised in the direction in which the crystal conducts best, the ε₂ of the transitions between bands is already over 1 at 0.3 eV, the lowest energy that is looked at, so no onset is given. A clear window, in which it stays under 1 just above the plasmon, is looked for only where the plasmon lies under 5 eV.", "At 633 nm, depending on the polarisation, the reflectance runs from 67 to 72%, a contrast of 6 points by the unrounded values.", "The absorption of a small sphere of it in water has no strong, clear peak between 0.5 and 5 eV, but rises to 117 μm² per μm³ by 5 eV. The sphere's plasmon needs ε₁ near −3.5 and a small ε₂."]}, "run_times": {"this_property": ["r²SCAN single point with independent-particle optics (11 atoms, 336 k-points, 161 bands, k·p interpolation between the k-points): 52 s on 16 vCPUs (AMD EPYC)."]}}